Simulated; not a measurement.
{"formula": "Ca10(PO4)6Se", "space_group": "P-3", "property": "surface energy and band edges", "of": {"face": "(1 0 -1 1)", "termination": "O (out of CaO3), with Ca (out of CaO) at 0.75 Å, O (out of CaO) at 0.96 Å, O at 1.25 Å, P at 1.46 Å, CaO2 (out of CaO3) at 1.62 Å and PO2 at 1.99 Å beneath it as cut"}, "method": {"name": "r²SCAN on a slab", "program": "dft"}, "notes": ["The cut isn't flat, but goes round some atoms.", "The cut breaks 23.6 Ca–O (2.33 to 2.84 Å) bonds per nm², besides 3.9 Ca–O (3.11 to 3.16 Å) contacts, for the two new faces together.", "The slab is bare and stoichiometric. A learned potential (PET-OMat) chose its cut and starting positions, from which r²SCAN relaxed it, with its middle held.", "The remaining notes are on the crystal's structure and ground state.", "The gap in r²SCAN is typically 20 to 30% too narrow, by our tests."], "caution": "Some of these results are doubtful; see the notes after them.", "structure": {"cell": {"a": 9.497, "c": 6.827}, "sites": [["Ca", "2d", "1/3", "2/3", 0.0124], ["Ca", "2d", "1/3", "2/3", 0.5204], ["Ca", "6g", 0.0128, 0.2626, 0.7496], ["P", "6g", 0.029, 0.4002, 0.2511], ["O", "6g", 0.0704, 0.3069, 0.4043], ["O", "6g", 0.0993, 0.3902, 0.0525], ["O", "6g", 0.1159, 0.5838, 0.302], ["O", "6g", 0.1569, 0.6734, 0.7551], ["Se", "1a", 0, 0, 0]], "relaxed_in": "r²SCAN", "starting_structure": "a measured one from the Crystallography Open Database", "slab": {"atoms": 123, "thickness_A": 15.8, "surface_cell": {"a": 9.5, "b": 11.7, "gamma": 66.0}}}, "values": {"surface_energy_J_per_m2": null, "ionisation_energy_eV": null, "electron_affinity_eV": null}, "ground_state": {"method": "r²SCAN", "program": "dft", "energy_above_hull_meV_per_atom": 0, "magnetic_order": "none"}, "notes_on_the_results": {"notes": ["More than 3.5 Å below the face, neighbouring atoms move 0.5 Å against each other as the slab relaxes, so it may no longer be a piece of this crystal. So its figures are unreliable, and none is given as a value."], "on_the_method": {"known_error": "None applies, since it gives no value."}}, "run_times": {"this_property": ["The learned potential PET-OMat, first guess at the structure, which DFT may not use (41 atoms): 14 s on 4 vCPUs (AMD EPYC).", "The learned potential PET-OMat, screening and relaxations of candidate slabs, 4 runs: from 6.1 min (at most 128 atoms, 1 face) to 24 min (at most 200 atoms, 6 faces) on 16 vCPUs (AMD EPYC), summing to 53 min.", "r²SCAN relaxation in a fixed cell, 6 runs (4 k-points, cell with vacuum): from 30 s (82 atoms, 7 steps) to 1.9 min (123 atoms, 8 steps) on 16 vCPUs, summing to 5.9 min.", "r²SCAN single point, 11 runs: from 12 s (41 atoms, 36 k-points) to 5.5 min (123 atoms, 30 k-points, cell with vacuum) on 16 vCPUs, summing to 14 min.", "r²SCAN single point, 2 runs (41 atoms, 30 k-points): 46 to 63 s each on 4 vCPUs (Intel Xeon).", "r²SCAN single point with band energies, 3 runs (123 atoms, cell with vacuum): from 78 s (9 k-points, bands at 6 k-points) to 5.4 min (6 k-points, bands at 14 k-points) on 16 vCPUs, summing to 8.2 min.", "r²SCAN single point with band energies, 2 runs (41 atoms, 12 k-points, bands at 1 k-point): 16 s each on 4 vCPUs (Intel Xeon).", "HSE06 single point with band energies (41 atoms, 12 k-points, bands at 1 k-point): 35 s on 16 vCPUs (AMD EPYC).", "HSE06 single point (82 atoms, 4 k-points, cell with vacuum): 6.1 min on 16 vCPUs (Intel Xeon).", "Together these used 24 vCPU-hours.", "These runs were for 4 cuts of its faces together."]}}